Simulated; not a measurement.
{"property": "migration barrier of a dopant or an impurity", "host": "TaN", "host_structure": "WC-type", "guest": "C", "defect": "C on a site of N, paired with a vacancy of N", "definition": "The highest point of the lowest path that was found on which the guest can travel without end in at least one direction, counted from the defect's lowest form (a form is a relaxed local minimum). As for diffusion in equilibrium, the path needn't pass through that form, though a guest that starts there has to get out of it first. Only paths on which the vacancy stays within 4.2 Å of the guest's site count, so the path has any way that the vacancy needs round the guest as well as their exchange. At most one host atom may be on a site of another element, and it has to stay near the guest. It leaves out the energy to form the vacancy.", "method": "Plane-wave PAW DFT in our DFT code, on the host's r²SCAN lattice, with the supercell fixed and all atoms free. Forms were relaxed from many starts and joined by climbing-image elastic bands, in r²SCAN at 420 eV, in 96 sites with 2×2×2 k-points. In all it took 11 relaxations and 17 bands in r²SCAN. r²SCAN's barrier is from single points on the deciding structures, at 520 eV with 5×5×4 k-points. It has no spin polarisation. There is no zero-point, thermal, spin–orbit or added dispersion term.", "known_errors": "r²SCAN missed 10 measured activation energies of solutes in Cu and Al by 0.23 eV on average (at worst 0.56 too low). No other host was checked. The search can miss a lower form or path. A second one, with other random starts and twice the effort, moved 3 of 97 barriers by over 0.1 eV. VASP, on the same structures, came within 0.02 eV of 18 r²SCAN barriers of closed-shell defects in hosts with a gap, on average, and 0.11 at worst.", "migration_barrier_eV": {"r2SCAN": 4.69}, "r2SCAN_barrier_is_for_travel": "within the (0 0 1) plane", "highest_hop_in_which_the_guest_moves": {"top_over_the_lowest_form_eV": {"r2SCAN": 4.27}, "top_over_its_own_lower_end_in_r2SCAN_as_relaxed_eV": 4.2}, "directions": {"about": "These are r²SCAN's as relaxed, and those by extent count from form A. Directions and planes are in the conventional cell, and stand for their equivalents, which together may span more dimensions than one path does. All but the lowest had a lighter search, and so are upper bounds.", "r2SCAN_barriers_by_extent_of_travel_eV": {"within the (0 0 1) plane": 4.62, "in all three dimensions": 7.48}}, "path": {"about": "Structures and energies here are r²SCAN's as relaxed, before the final single points, and energies count from form A. A letter stands for all of a form's copies by symmetry, and a hop may be taken either way. Up to five of the lowest forms are listed, with those on the path. Other atoms than those named may lie well off their sites.", "forms": {"A": {"r2SCAN_energy_eV": 0.0, "is": "C on a site of N, with a site of N empty 2.9 Å from its own. Nearest to the guest are 6 Ta at 2.22 to 2.23 Å."}, "B": {"r2SCAN_energy_eV": 0.03, "is": "C on a site of N, with a site of N empty 4.1 Å from its own. Nearest to the guest are 6 Ta at 2.20 to 2.23 Å."}, "C": {"r2SCAN_energy_eV": 0.09, "is": "C on a site of N, with a site of N empty 2.9 Å from its own. Nearest to the guest are 6 Ta at 2.22 Å."}, "D": {"r2SCAN_energy_eV": 8.31, "is": "C between the sites, which leaves two sites empty, 2.9 Å apart. Nearest to the guest are 1 N at 1.40 Å and 2 Ta at 1.98 to 1.99 Å."}}, "hops": [{"hop": 1, "between": ["A", "A"], "largest_moves": "N by 2.9 Å", "r2SCAN_energies_along_it_eV": [0.0, 1.06, 3.2, 4.62, 4.55, 4.23, 2.64, 0.58, 0.0], "is_the_highest": true}, {"hop": 2, "between": ["A", "A"], "largest_moves": "N by 2.9 Å", "r2SCAN_energies_along_it_eV": [0.0, 1.09, 3.43, 4.36, 4.38, 3.64, 2.03, 0.59, 0.0]}, {"hop": 3, "between": ["A", "A"], "largest_moves": "C by 2.9 Å", "r2SCAN_energies_along_it_eV": [0.0, 0.67, 2.19, 3.64, 4.17, 4.2, 2.82, 1.15, 0.0]}], "a_sequence_of_hops_that_repeats": [1, 2, 3], "at_the_highest_saddle": "Nearest to the guest are 6 Ta at 2.13 to 2.27 Å and 1 N at 2.21 Å."}, "r2SCAN_as_relaxed_by_sites_in_the_supercell_eV": {"96": 4.62}, "structures": {"about": "The cells are the host's r²SCAN ones. The atoms are those within 4.5 Å of the guest, in Å from it, as r²SCAN relaxed them. The saddle needn't lie beside the lowest form.", "space_group": "P-6m2 (187)", "conventional_cell_ang": [[2.936, 0.0, 0.0], [-1.468, 2.543, 0.0], [0.0, 0.0, 2.885]], "supercell_ang": [[0.0, -10.171, 0.0], [-8.808, 5.085, 0.0], [0.0, 0.0, -11.538]], "lowest_form": ["C 0.00 0.00 0.00", "Ta 1.44 0.85 1.46", "Ta 1.44 0.85 -1.46", "Ta -0.01 -1.70 -1.44", "Ta -0.01 -1.70 1.44", "Ta -1.49 0.84 -1.44", "Ta -1.49 0.84 1.44", "N -0.03 0.00 -2.89", "N -0.03 0.00 2.89", "N 1.45 2.54 0.00", "N 1.46 -2.55 0.00", "N -1.50 2.55 0.00", "N -1.50 -2.56 0.00", "N -2.97 -0.01 0.00", "Ta 2.91 -1.71 1.46", "Ta 2.91 -1.71 -1.46", "Ta -0.03 3.39 -1.44", "Ta -0.03 3.39 1.44", "Ta -2.96 -1.70 -1.44", "Ta -2.96 -1.70 1.44", "N 1.44 2.55 -2.89", "N 1.44 2.55 2.89", "N 2.91 -0.01 2.91", "N 2.91 -0.01 -2.91", "N 1.45 -2.55 -2.89", "N 1.45 -2.55 2.89", "N -1.49 2.54 -2.89", "N -1.49 2.54 2.89", "N -1.50 -2.55 -2.89", "N -1.50 -2.55 2.89", "N -2.96 -0.01 -2.89", "N -2.96 -0.01 2.89"], "highest_saddle": ["C 0.00 0.00 0.00", "Ta -1.36 0.78 -1.45", "Ta -1.36 0.78 1.45", "N 1.78 -1.32 0.00", "Ta 1.58 0.75 -1.42", "Ta 1.58 0.75 1.42", "Ta 0.12 -1.77 -1.41", "Ta 0.12 -1.77 1.41", "N -1.35 2.48 0.00", "N -2.83 -0.08 0.00", "N 0.13 -0.09 -2.88", "N 0.13 -0.09 2.88", "N 1.61 2.44 0.00", "N -1.33 -2.62 0.00", "Ta 0.14 3.30 -1.44", "Ta 0.14 3.30 1.44", "Ta -2.80 -1.78 -1.44", "Ta -2.80 -1.78 1.44", "Ta 3.13 -1.79 -1.45", "Ta 3.13 -1.78 1.45", "N -1.33 2.46 -2.89", "N -1.33 2.46 2.89", "N -2.80 -0.09 -2.89", "N -2.80 -0.09 2.89", "N 1.60 2.45 -2.88", "N 1.60 2.45 2.88", "N -1.33 -2.63 -2.89", "N -1.33 -2.63 2.89", "N 1.62 -2.62 -2.88", "N 1.62 -2.62 2.88", "N 3.08 -0.10 -2.89", "N 3.08 -0.10 2.89"]}, "warnings_in_any_run_including_those_set_aside": {"cutoff_below_recommended": "The cutoff of 420 eV is below the recommended 500 eV."}, "run_times": ["a stretch of the search, which is many r²SCAN relaxations and elastic bands, in our DFT code, 2 runs (95 atoms): 627 to 5,896 s each on 16 vCPUs (AMD EPYC).", "r²SCAN single point, at the higher cutoff and on the finer mesh, in our DFT code, 6 runs (95 atoms): 269 to 323 s each on 16 vCPUs (AMD EPYC)."]}